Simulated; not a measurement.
{"formula": "CuSe3O9", "space_group": "Cc", "property": "magnetic ground state among collinear orders", "method": {"name": "r²SCAN", "program": "dft", "known_error": "On insulators without a U in our tests, it told rightly whether a magnet has a net moment or is an antiferromagnet in 124 of 135, missed measured ordered moments by 0.4 μB on average, and gave an order to 9 of 22 that really have none. Its competing phases and elements may have used any of our builds. Put on one zero, their energies agreed within 0.13 meV per atom in nine of ten, but about one magnetic run in fifty ended in another state."}, "notes": ["The moments are spins alone, and a site's is that within a sphere whose radius is about 0.4 of its atom's shortest bond.", "A label such as O1 counts that element's sites, in the structure's order.", "r²SCAN binds monovalent Cu in oxides too weakly against divalent Cu and the metal, by about 0.1 eV for each Cu atom in our test against measurement. So it makes Cu₂O unstable against CuO and Cu, though the real one is stable."], "caution": "Some of these results are doubtful; see the notes after them.", "structure": {"cell": {"a": 12.58, "b": 7.968, "c": 9.811, "beta": 124.78}, "sites": [["Cu", "4a", 0, 0.1679, 0], ["Se", "4a", 0.14, 0.1428, 0.8156], ["Se", "4a", 0.2075, 0.4835, 0.2048], ["Se", "4a", 0.347, 0.2108, 0.6485], ["O", "4a", 0.0066, 0.1305, 0.8127], ["O", "4a", 0.1, 0.0597, 0.6426], ["O", "4a", 0.0963, 0.4172, 0.7093], ["O", "4a", 0.1575, 0.3094, 0.0973], ["O", "4a", 0.2622, 0.1072, 0.4767], ["O", "4a", 0.2429, 0.3997, 0.5843], ["O", "4a", 0.3387, 0.4644, 0.3913], ["O", "4a", 0.3717, 0.1466, 0.8186], ["O", "4a", 0.4822, 0.2781, 0.6775]], "relaxed_in": "r²SCAN", "starting_structure": "a calculated one from the Alexandria database"}, "values": {"magnetic_order": "ferromagnetic", "kind_of_order_is_decided_in_this_method": true, "net_moment_μB_per_formula_unit": 1.0, "magnetisation_T": 0.058, "site_moments_μB": {"Cu": 0.7, "O1": 0.07, "O4": 0.04, "O7": 0.05, "O9": 0.06}, "list_of_orders": [{"order": "parallel spins", "energy_meV_per_magnetic_atom": 0}, {"order": "spins opposed in half of the Cu–Cu pairs at 5.49 Å, none at 5.59 Å and half at 7.45 Å", "energy_meV_per_magnetic_atom": 0.6}, {"order": "spins opposed in none of the Cu–Cu pairs at 5.49 Å, all at 5.59 Å and all at 7.45 Å", "energy_meV_per_magnetic_atom": 0.6}, {"order": "spins opposed in half of the Cu–Cu pairs at 5.49 Å, half at 5.59 Å and all at 7.45 Å", "energy_meV_per_magnetic_atom": 0.8}, {"order": "spins opposed in all of the Cu–Cu pairs at 5.49 Å, none at 5.59 Å and all at 7.45 Å", "energy_meV_per_magnetic_atom": 1.1}]}, "ground_state": {"method": "r²SCAN", "program": "dft", "energy_above_hull_meV_per_atom": 76}, "notes_on_the_results": {"notes": ["By their coarse meshes of k-points, the list's energies can be several meV off.", "This is the lowest state found from ten collinear starts. The list's distances and energies, per Cu, are from rougher runs with fewer k-points, on the structure relaxed from parallel spins. With the full k-points, and relaxed only where that promised a gain, the best other state lies 0.6 meV per Cu higher. The list leaves out further states, from +0.9 up.", "Without a U, the gap in r²SCAN of a compound with moments on an open d shell can be several times too narrow."]}}